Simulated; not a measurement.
{"formula": "AlSiSe3", "space_group": "P-31m", "property": "point defect", "of": {"defect": "Al vacancy"}, "method": {"name": "HSE06 supercell at one k-point, with the atoms held where r²SCAN+rVV10 left them after a search in PBEsol, and corrected for its size", "program": "VASP 6.6.1, with our DFT code for the band gap and the permittivities, and pydefect 0.10.1 for the correction"}, "notes": ["Charges from +3 to −3 were calculated, in a supercell of 60 atoms whose images lie 10.9 Å apart. There, at one mean-value k-point, away from Γ, VASP relaxed 23 defect structures with PBEsol, and then, with r²SCAN+rVV10, the best at each charge that the defect held. A relaxation stops, often at its first step in the second functional, once it is predicted to gain under 4 meV more in the first or 8 meV in the second, and that gain is counted. One that runs out of steps may have up to 50 meV left. The size correction (after Kumagai and Oba) uses a static permittivity of 5.2 to 13.8 by axis.", "Each charge's spin was chosen at a k-point that splits degenerate levels, and in PBEsol unless another came close there, so a higher one may be the true one.", "The remaining notes are on the crystal's structure and ground state.", "The gap in r²SCAN+rVV10 is typically 20 to 30% too narrow, by our tests."], "caution": "Some of these results are doubtful; see the notes after them.", "values": {"host_band_gap_eV": 2.51, "stable_charges": [0, -1, -2, -3], "further_charges_may_be_stable": true, "transition_levels": [{"charges": "0/-1", "above_valence_band_eV": 0.59, "below_conduction_band_eV": 1.92}, {"charges": "-1/-2", "above_valence_band_eV": 1.31, "below_conduction_band_eV": 1.2}, {"charges": "-2/-3", "above_valence_band_eV": 1.74, "below_conduction_band_eV": 0.77}]}, "structure": {"cell": {"a": 6.278, "c": 6.681}, "sites": [["Al", "2c", "1/3", "2/3", 0], ["Si", "2e", 0, 0, 0.1672], ["Se", "6k", 0.3541, 0, 0.2447]], "relaxed_in": "r²SCAN+rVV10", "starting_structure": "a calculated one, made by putting other elements into a structure from the Materials Project or the Crystallography Open Database and relaxing it with the learned potential PET-OMat"}, "ground_state": {"method": "r²SCAN+rVV10", "program": "our DFT code", "energy_above_hull_meV_per_atom": 1, "magnetic_order": "none"}, "notes_on_the_results": {"notes": ["VASP then ran HSE06 on five of the defect's structures and on the perfect cell, with the atoms held. Those are the states that were stable in r²SCAN or might become so, and the hybrid hasn't tested any other charge. The valence-band top is the perfect cell's highest level, moved by r²SCAN's step from its k-point to the true top, and the gap of 2.5 eV is HSE06's by our DFT code.", "As the Fermi level rises through the gap, the defect's charge goes from 0 to −1, then −2, then −3. (0/−1) lies 0.59 eV above the valence-band top and 1.92 eV below the conduction-band bottom. (−1/−2) lies 1.31 eV above the valence-band top and 1.20 eV below the conduction-band bottom. (−2/−3) lies 1.74 eV above the valence-band top and 0.77 eV below the conduction-band bottom. No positive state was found to be stable in the gap.", "Counting from the valence-band top, the study from r²SCAN+rVV10's energies, in the same gap, has (0/−1) at 0.10 eV; (−1/−2) at 1.37 eV; (−2/−3) at 1.89 eV. Not all of that study's levels are settled.", "At a charge of 0, with three unpaired electrons and 64% of the atoms' spin on six Se, its 6 nearest Se (at first 2.61 Å away) move about 0.15 Å outwards. At a charge of −1, with two unpaired electrons and 68% of the atoms' spin on five Se, its 6 nearest Se (at first 2.61 Å away) move about 0.15 Å outwards. At a charge of −2, with one unpaired electron and 61% of the atoms' spin on four Se, its 6 nearest Se (at first 2.61 Å away) move about 0.15 Å outwards. At a charge of −3, its 6 nearest Se (at first 2.61 Å away) move about 0.15 Å outwards.", "In HSE06 some of the charge is in a band at a charge of +1, so that state is left out.", "At a charge of 0 a carrier has a wide orbital, which in so small a cell gains up to 0.10 eV too much by exchange with itself, so it may be bound that much less.", "These further numbers aren't settled. A state at a charge of +1 isn't counted, since some of the charge is in a band. If it is counted, then by HSE06's own states, at +1, 0, −1, −2 and −3, (+1/0) lies 0.15 eV above the valence-band top. The energy of so spread a hole depends on the cell. At its one k-point, the perfect crystal's highest filled level lies 0.00 eV below the valence-band top, and the hole gains up to 0.10 eV by exchange with itself.", "The study in r²SCAN has these doubts, which the hybrid hasn't tested. Two or more of the vacancy's holes can bond the anions around it in many ways, and the search began from few of those. In our tests on cations' vacancies a wider one lowered some states by over 1 eV, and changed the stable charges of 25 of 38, mostly by adding a positive one low in the gap. So at the charges that hold that many holes the energy may be too high, and a stable charge or a level may be missing or wrong.", "In r²SCAN another spin lay about as low at a charge of −1. The hybrid wasn't run with that spin, so such a charge may be more stable than it seems here.", "HSE06 often makes so wide a gap too narrow, by a few tenths of an eV or, in the widest, by over 2 eV, so levels may lie further from one edge or both than is given, and one just inside the true gap may be missed."], "on_the_method": {"known_error": "This sort of defect wasn't checked systematically, but donors' levels deeper than 0.1 eV were 0.3 eV from measured ones on average, and anion vacancies' 0.5 eV."}}, "run_times": {"this_property": ["Our DFT code, r²SCAN single point, 2 runs (10 atoms): 6 s (4×4×4 k-mesh) and 8 s (192 k-points) on 4 vCPUs.", "Our DFT code, r²SCAN single point with band energies, 3 runs (10 atoms, 4×4×4 k-mesh): from 7 s (bands at 36 k-points) to 23 s (bands at 54 k-points) on 4 vCPUs, summing to 46 s.", "Our DFT code, HSE06 single point with band energies (10 atoms, 4×4×4 k-mesh, bands at 3 k-points): 48 s on 16 vCPUs (AMD EPYC).", "Our DFT code, r²SCAN single point with band energies (10 atoms, 96 k-points, bands at 4 k-points): 12 s on 4 vCPUs (Intel Xeon).", "Our DFT code, r²SCAN DFPT Γ-point phonons, permittivity and Born charges with their ground state (10 atoms, 81 k-points, 375-point k-mesh for the density and further k-points of its own for the field's response): 44 s on 16 vCPUs (AMD EPYC).", "pydefect, finite-size charge corrections, 31 runs: 2 to 3 s each on 4 vCPUs, summing to 64 s.", "Its runs, timed or not, include those on the perfect crystal, and the semilocal search for the defect's structures."]}}